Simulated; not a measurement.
{"series": "AlN with 3n O on anion sites and n cation vacancies, in a cell of 48 formula units, stress-free", "what_changes": "the number n", "about": "These values are gathered from the members' own records, and the series may have further members that aren't given here. A pair of members is compared in the methods that have both. The methods disagree on it if two put it in opposite orders, each by more than any stated margin, and it's otherwise too close to tell if one is within that margin. Signs are counted likewise. A percentage is null where the mean size is within the margin. Agreement between methods doesn't show that they're right.", "quantities": [{"quantity": "the rock salt phase's energy over the wurtzite phase's, in meV per formula unit", "methods_and_checks": ["DFT, from structures that the learned potential PET-MAD proposed. Each semilocal functional has its own relaxations, and any other method is a single point on those of r²SCAN+rVV10. Rock salt's cations are always quasi-random. The nearest checks against measurements follow, for r²SCAN+rVV10. The dopant's share past which rock salt is lower than wurtzite, against where it first appears in films: 33% off on 4 values (mark 25%). This missed our marks. It's 49% against 35 to 40% in AlScN, 37% against 58% in ZnMgO, and 19% against 30% in AlCrN."], "members": [{"member": "n = 0 (Al48N48)", "r²SCAN+rVV10": 300.9, "r²SCAN": 342.2, "PBEsol": 208.7, "LDA": 194.0, "HSE06": 290.4, "RPA@r²SCAN": 313.4}, {"member": "n = 1 (Al47N45O3)", "r²SCAN+rVV10": 289.2, "r²SCAN": 330.5, "PBEsol": 201.4, "LDA": 185.1, "HSE06": 283.3}, {"member": "n = 2 (Al46N42O6)", "r²SCAN+rVV10": 259.1, "r²SCAN": 300.4, "PBEsol": 177.0, "LDA": 158.3, "HSE06": 257.9}], "agreement": {"margin": 2.0, "all methods": {"on_each_member's_sign": {"agree": 3, "disagree": 0}, "on_each_pair's_order": {"agree": 3, "disagree": 0}}, "r²SCAN against r²SCAN+rVV10": {"on_each_member's_sign": {"agree": 3, "disagree": 0}, "on_each_pair's_order": {"agree": 3, "disagree": 0}, "mean_difference": 41.3, "mean_absolute_difference_as_percent_of_the_mean_size": 14.6, "mean_absolute_difference_in_changes_between_members_as_percent_of_their_mean_size": 0.0}, "PBEsol against r²SCAN+rVV10": {"on_each_member's_sign": {"agree": 3, "disagree": 0}, "on_each_pair's_order": {"agree": 3, "disagree": 0}, "mean_difference": -87.4, "mean_absolute_difference_as_percent_of_the_mean_size": 30.9, "mean_absolute_difference_in_changes_between_members_as_percent_of_their_mean_size": 24.2}, "LDA against r²SCAN+rVV10": {"on_each_member's_sign": {"agree": 3, "disagree": 0}, "on_each_pair's_order": {"agree": 3, "disagree": 0}, "mean_difference": -104.0, "mean_absolute_difference_as_percent_of_the_mean_size": 36.7, "mean_absolute_difference_in_changes_between_members_as_percent_of_their_mean_size": 14.6}, "HSE06 against r²SCAN+rVV10": {"on_each_member's_sign": {"agree": 3, "disagree": 0}, "on_each_pair's_order": {"agree": 3, "disagree": 0}, "mean_difference": -5.87, "mean_absolute_difference_as_percent_of_the_mean_size": 2.1, "mean_absolute_difference_in_changes_between_members_as_percent_of_their_mean_size": 22.2}}}, {"quantity": "the wurtzite phase's gap, in eV", "methods_and_checks": ["DFT, from structures that the learned potential PET-MAD proposed. Each semilocal functional has its own relaxations, and any other method is a single point on those of r²SCAN+rVV10. The gap counts a defect's level. The nearest checks against measurements follow. The HSE06 gap, against AlScN, AlBN, AlYN and ZnMgO films: 12% off on 13 values (mark 10%); the changes are 39% off; 7 of 8 go the right way. This missed our marks."], "members": [{"member": "n = 0 (Al48N48)", "r²SCAN+rVV10": 4.89, "r²SCAN": 4.9, "PBEsol": 4.11, "LDA": 4.42, "HSE06": 5.63, "G₀W₀@r²SCAN": 6.42}, {"member": "n = 1 (Al47N45O3)", "r²SCAN+rVV10": 3.89, "r²SCAN": 3.89, "PBEsol": 3.19, "LDA": 3.46, "HSE06": 4.64}, {"member": "n = 2 (Al46N42O6)", "r²SCAN+rVV10": 3.75, "r²SCAN": 3.76, "PBEsol": 3.07, "LDA": 3.32, "HSE06": 4.52}], "agreement": {"margin": 0.03, "all methods": {"on_each_member's_sign": {"agree": 3, "disagree": 0}, "on_each_pair's_order": {"agree": 3, "disagree": 0}}, "r²SCAN against r²SCAN+rVV10": {"on_each_member's_sign": {"agree": 3, "disagree": 0}, "on_each_pair's_order": {"agree": 3, "disagree": 0}, "mean_difference": 0.00667, "mean_absolute_difference_as_percent_of_the_mean_size": 0.2, "mean_absolute_difference_in_changes_between_members_as_percent_of_their_mean_size": 0.9}, "PBEsol against r²SCAN+rVV10": {"on_each_member's_sign": {"agree": 3, "disagree": 0}, "on_each_pair's_order": {"agree": 3, "disagree": 0}, "mean_difference": -0.72, "mean_absolute_difference_as_percent_of_the_mean_size": 17.2, "mean_absolute_difference_in_changes_between_members_as_percent_of_their_mean_size": 8.8}, "LDA against r²SCAN+rVV10": {"on_each_member's_sign": {"agree": 3, "disagree": 0}, "on_each_pair's_order": {"agree": 3, "disagree": 0}, "mean_difference": -0.443, "mean_absolute_difference_as_percent_of_the_mean_size": 10.6, "mean_absolute_difference_in_changes_between_members_as_percent_of_their_mean_size": 3.5}, "HSE06 against r²SCAN+rVV10": {"on_each_member's_sign": {"agree": 3, "disagree": 0}, "on_each_pair's_order": {"agree": 3, "disagree": 0}, "mean_difference": 0.753, "mean_absolute_difference_as_percent_of_the_mean_size": 18.0, "mean_absolute_difference_in_changes_between_members_as_percent_of_their_mean_size": 2.6}}}, {"quantity": "the barrier to uniform reversal by the layered hexagonal structure, in meV per formula unit", "methods_and_checks": ["DFT, from structures that the learned potential PET-MAD proposed. Each semilocal functional has its own relaxations, and any other method is a single point on those of r²SCAN+rVV10. A barrier is its top over the starting state, so it leaves out the larger climb from any lower structure on the way. Barriers have no measured values. The nearest checks against measurements follow, for r²SCAN+rVV10. The steepest slope of a uniform reversal's energy against its polarisation, in stress-free cells, against alloy films' coercive fields: 4.0 times as large on 9 values (mark 50%). This missed our marks. In clamped AlScN it's 6 times. Films switch by nuclei and moving walls. That slope's relative changes, against those of coercive fields: the changes are 39% off; 12 of 14 go the right way. This met our marks."], "members": [{"member": "n = 0 (Al48N48)", "r²SCAN+rVV10": 226.2, "r²SCAN": 234.8, "PBEsol": 194.5, "LDA": 194.1, "HSE06": 223.6, "RPA@r²SCAN": 243.0}, {"member": "n = 1 (Al47N45O3)", "r²SCAN+rVV10": 207.3, "r²SCAN": 215.9, "PBEsol": 176.5, "LDA": 175.4, "HSE06": 205.2}, {"member": "n = 2 (Al46N42O6)", "r²SCAN+rVV10": 192.0, "r²SCAN": 200.5, "PBEsol": 162.4, "LDA": 160.6, "HSE06": 190.4}], "agreement": {"margin": 2.0, "all methods": {"on_each_member's_sign": {"agree": 3, "disagree": 0}, "on_each_pair's_order": {"agree": 3, "disagree": 0}}, "r²SCAN against r²SCAN+rVV10": {"on_each_member's_sign": {"agree": 3, "disagree": 0}, "on_each_pair's_order": {"agree": 3, "disagree": 0}, "mean_difference": 8.57, "mean_absolute_difference_as_percent_of_the_mean_size": 4.1, "mean_absolute_difference_in_changes_between_members_as_percent_of_their_mean_size": 0.3}, "PBEsol against r²SCAN+rVV10": {"on_each_member's_sign": {"agree": 3, "disagree": 0}, "on_each_pair's_order": {"agree": 3, "disagree": 0}, "mean_difference": -30.7, "mean_absolute_difference_as_percent_of_the_mean_size": 14.7, "mean_absolute_difference_in_changes_between_members_as_percent_of_their_mean_size": 6.1}, "LDA against r²SCAN+rVV10": {"on_each_member's_sign": {"agree": 3, "disagree": 0}, "on_each_pair's_order": {"agree": 3, "disagree": 0}, "mean_difference": -31.8, "mean_absolute_difference_as_percent_of_the_mean_size": 15.3, "mean_absolute_difference_in_changes_between_members_as_percent_of_their_mean_size": 2.0}, "HSE06 against r²SCAN+rVV10": {"on_each_member's_sign": {"agree": 3, "disagree": 0}, "on_each_pair's_order": {"agree": 3, "disagree": 0}, "mean_difference": -2.1, "mean_absolute_difference_as_percent_of_the_mean_size": 1.0, "mean_absolute_difference_in_changes_between_members_as_percent_of_their_mean_size": 2.9}}}, {"quantity": "the barrier on the lowest free path found, in meV per formula unit", "methods_and_checks": ["DFT, from structures that the learned potential PET-MAD proposed. Each semilocal functional has its own relaxations, and any other method is a single point on those of r²SCAN+rVV10. A barrier is its top over the starting state, so it leaves out the larger climb from any lower structure on the way. On a free path the rows of atoms needn't reverse in step, so its barrier depends on the cell's size. The main method is r²SCAN+rVV10. The other methods have only the saddle that is highest in the main one. Barriers have no measured values. The nearest checks against measurements follow, for r²SCAN+rVV10. The steepest slope of a uniform reversal's energy against its polarisation, in stress-free cells, against alloy films' coercive fields: 4.0 times as large on 9 values (mark 50%). This missed our marks. In clamped AlScN it's 6 times. Films switch by nuclei and moving walls. That slope's relative changes, against those of coercive fields: the changes are 39% off; 12 of 14 go the right way. This met our marks."], "members": [{"member": "n = 0 (Al48N48)", "r²SCAN+rVV10": 95.0, "r²SCAN": 91.4, "PBEsol": 92.5, "LDA": 96.0, "HSE06": 92.0}, {"member": "n = 1 (Al47N45O3)", "r²SCAN+rVV10": 83.3, "r²SCAN": 80.0, "PBEsol": 80.8, "LDA": 84.0, "HSE06": 80.1}, {"member": "n = 2 (Al46N42O6)", "r²SCAN+rVV10": 79.7, "r²SCAN": 76.4, "PBEsol": 76.7, "LDA": 80.1, "HSE06": 76.1}], "agreement": {"margin": 2.0, "all methods": {"on_each_member's_sign": {"agree": 3, "disagree": 0}, "on_each_pair's_order": {"agree": 3, "disagree": 0}}, "r²SCAN against r²SCAN+rVV10": {"on_each_member's_sign": {"agree": 3, "disagree": 0}, "on_each_pair's_order": {"agree": 3, "disagree": 0}, "mean_difference": -3.4, "mean_absolute_difference_as_percent_of_the_mean_size": 4.0, "mean_absolute_difference_in_changes_between_members_as_percent_of_their_mean_size": 2.0}, "PBEsol against r²SCAN+rVV10": {"on_each_member's_sign": {"agree": 3, "disagree": 0}, "on_each_pair's_order": {"agree": 3, "disagree": 0}, "mean_difference": -2.67, "mean_absolute_difference_as_percent_of_the_mean_size": 3.1, "mean_absolute_difference_in_changes_between_members_as_percent_of_their_mean_size": 3.3}, "LDA against r²SCAN+rVV10": {"on_each_member's_sign": {"agree": 3, "disagree": 0}, "on_each_pair's_order": {"agree": 3, "disagree": 0}, "mean_difference": 0.7, "mean_absolute_difference_as_percent_of_the_mean_size": 0.8, "mean_absolute_difference_in_changes_between_members_as_percent_of_their_mean_size": 3.9}, "HSE06 against r²SCAN+rVV10": {"on_each_member's_sign": {"agree": 3, "disagree": 0}, "on_each_pair's_order": {"agree": 3, "disagree": 0}, "mean_difference": -3.27, "mean_absolute_difference_as_percent_of_the_mean_size": 3.8, "mean_absolute_difference_in_changes_between_members_as_percent_of_their_mean_size": 3.9}}}, {"quantity": "the polarisation that reverses by the layered hexagonal structure, in μC/cm²", "methods_and_checks": ["DFT, from structures that the learned potential PET-MAD proposed. Each semilocal functional has its own relaxations, and any other method is a single point on those of r²SCAN+rVV10. The nearest checks against measurements follow, for r²SCAN+rVV10. The polarisation, against the remanent one of AlScN, AlBN, AlYN, AlGdN, GaScN and ZnMgO films: 7% off on 15 values (mark 10%); the changes are 37% off; 6 of 6 go the right way. This met our marks."], "members": [{"member": "n = 0 (Al48N48)", "r²SCAN+rVV10": 135.0, "r²SCAN": 134.7, "PBEsol": 133.8, "LDA": 136.0}, {"member": "n = 1 (Al47N45O3)", "r²SCAN+rVV10": 130.8, "r²SCAN": 130.6, "PBEsol": 129.5, "LDA": 131.7}, {"member": "n = 2 (Al46N42O6)", "r²SCAN+rVV10": 127.1, "r²SCAN": 126.8, "PBEsol": 125.5, "LDA": 127.7}], "agreement": {"margin": 0.3, "all methods": {"on_each_member's_sign": {"agree": 3, "disagree": 0}, "on_each_pair's_order": {"agree": 3, "disagree": 0}}, "r²SCAN against r²SCAN+rVV10": {"on_each_member's_sign": {"agree": 3, "disagree": 0}, "on_each_pair's_order": {"agree": 3, "disagree": 0}, "mean_difference": -0.267, "mean_absolute_difference_as_percent_of_the_mean_size": 0.2, "mean_absolute_difference_in_changes_between_members_as_percent_of_their_mean_size": 1.3}, "PBEsol against r²SCAN+rVV10": {"on_each_member's_sign": {"agree": 3, "disagree": 0}, "on_each_pair's_order": {"agree": 3, "disagree": 0}, "mean_difference": -1.37, "mean_absolute_difference_as_percent_of_the_mean_size": 1.0, "mean_absolute_difference_in_changes_between_members_as_percent_of_their_mean_size": 5.1}, "LDA against r²SCAN+rVV10": {"on_each_member's_sign": {"agree": 3, "disagree": 0}, "on_each_pair's_order": {"agree": 3, "disagree": 0}, "mean_difference": 0.833, "mean_absolute_difference_as_percent_of_the_mean_size": 0.6, "mean_absolute_difference_in_changes_between_members_as_percent_of_their_mean_size": 5.1}}}]}